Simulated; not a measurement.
{"formula": "BaCuTiS3", "space_group": "Cmcm", "property": "Bader charges", "method": {"name": "r²SCAN, with Bader's analysis of the density", "program": "our DFT code", "known_error": "In our tests on over 100 crystals, our DFT code's and VASP's mean charges of an element differed by 0.01 e in the median, and by about 0.3 e at most, in perchlorates, where our DFT code's match a calculation with all the electrons."}, "notes": ["A Bader charge is not an oxidation state: in a salt it's usually smaller, and in an alloy it also counts how the atoms share the space.", "Our own script averages the atoms' charges, and gives any maximum of the density on a bond between two like atoms of a non-metal or metalloid to those atoms.", "The remaining notes are on the crystal's structure and ground state.", "r²SCAN can choose the wrong magnetic order, or give one to a crystal that really has none."], "caution": "The crystal's structure or ground state is in some doubt; see the notes after the results.", "structure": {"cell": {"a": 3.868, "b": 13.357, "c": 9.533}, "sites": [["Ba", "4c", 0, 0.251, 0.25], ["Cu", "4c", 0, 0.5306, 0.25], ["Ti", "4a", 0, 0, 0], ["S", "4c", 0, 0.9366, 0.25], ["S", "8f", 0, 0.3767, 0.5497]], "relaxed_in": "r²SCAN", "starting_structure": "a calculated one from the Alexandria database"}, "values": {"mean_charges_e": {"Ba": 1.47, "Cu": 0.47, "Ti": 1.69, "S": -1.21}, "mean_basin_volumes_Å3": {"Ba": 24.9, "Cu": 12.0, "Ti": 10.4, "S": 25.3}}, "ground_state": {"method": "r²SCAN", "program": "our DFT code", "energy_above_hull_meV_per_atom": 44, "magnetic_order": "ferromagnetic", "kind_of_order_is_decided_in_this_method": false}, "notes_on_the_results": {"notes": ["The remaining notes are on the crystal's structure and ground state.", "The magnetic order is undecided, since the lowest states are too close to rank with confidence.", "Without a U, the gap in r²SCAN of a compound with moments on an open d shell can be several times too narrow."]}, "run_times": {"this_property": ["Our DFT code, r²SCAN single point with Bader charges (12 atoms, 192 k-points, spin-polarised): 27 s on 16 vCPUs (AMD EPYC)."]}}